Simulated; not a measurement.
{"material": "amorphous Zr₀.₆Sn₀.₄O₂ on GaN", "family": "amorphous insulators on GaN and silicon carbide", "design": {"channel": "GaN", "host": "Zr", "guest": "Sn", "share": 0.4, "nitrogen": 0}, "what": "one periodic stack of amorphous Zr₀.₆Sn₀.₄O₂ and GaN(0001), with two interfaces", "formula": "Ga120Sn14Zr21H18N120O79", "method": "Quenched from the melt with the learned potential PET-MAD, and partly relaxed in r²SCAN with the channel's inner planes held. The barriers use this stack's line-up, HSE06 edges for the channel, and dielectric-dependent PBE0 edges for the vibrating glass. The channel is two mirrored halves, whose backs are capped with hydrogen and face each other across a gap.", "check_against_measurements": {"summary": "Barriers for holes were compared with 18 photoemission values from three groups, mostly of simple oxides on GaN. A change of insulator within one group's values was 0.63 eV off, against 1.03 eV for predicting no change, but among the metal oxides alone it was hardly better than predicting no change. Barriers for electrons failed the same check (1.6 eV off, no better than no change), and oxynitrides, the interface's own dipole and the other properties are unchecked.", "properties": {"barrier for holes": {"bar": "missed, with an error in a change of 0.63 eV, where 0.5 was allowed and predicting no change gives 1.03", "least_change_taken_as_resolved": "0.65 eV"}}, "failed": {"barrier for electrons": "an error in a change of 1.63 eV, against a bar of 0.50 and 1.60 for predicting no change"}}, "known_limit": "Against 12 measured cases on GaN and SiC, ten of this method's conduction edges were within about 0.8 eV, as often high as low. MgO's was about 3 eV too low, and that of an oxide of Al and Ti 1.5 eV too high. So a change in the barrier for electrons between insulators was no better than predicting none.", "caveats": ["By our own rule, a cell is partly crystallised if its cations' strongest Bragg peak is over half a perfect crystal's. Glassy ones have 0.15 to 0.4 of it, and some lie between.", "The hybrid's gaps of these glasses can miss those of real films by about 2 eV either way. Silica's is 9.9 eV against a measured 8.9 (Afanas'ev and Stesmans, 2000), and MgO's barriers on GaN are 2.3 eV for holes and 0.1 for electrons, against a measured 1.2 and 2.8 (Supardan and colleagues, 2019)."], "against_photoemission": "This very pair wasn't compared. In the check's ZrO₂ on GaN, the insulator's conduction edge over the channel's valence edge is 0.32 eV below one group's measured value, and the barrier for holes is 0.75 eV above one group's measured value. This design may miss by another amount.", "quench_ps": 13.8, "partly_crystallised": false, "strongest_bragg_peak_of_the_cations": 0.329, "barriers_ev": {"electrons": 0.011, "holes": 1.467}, "r2scan_gap_at_one_k_point_ev": 2.134, "largest_force_left_ev_angstrom": 0.056, "structure_from_learned_potential": {"lattice_angstrom": [[9.567, 5.524, 0.0], [-9.567, 5.524, 0.0], [0.0, 0.0, 45.786]], "sites_fractional": [["Ga", 0.9995, 0.499, 0.6131], ["Ga", 0.1689, 0.8329, 0.612], ["Ga", 0.0032, 0.9971, 0.6123], ["Ga", 0.1698, 0.3381, 0.6125], ["Ga", 0.3357, 0.6703, 0.6133], ["Ga", 0.3339, 0.1664, 0.6124], ["Ga", 0.4987, 0.5015, 0.614], ["Ga", 0.6694, 0.8335, 0.6146], ["Ga", 0.5059, 0.002, 0.6109], ["Ga", 0.6653, 0.3325, 0.6127], ["Ga", 0.8366, 0.6681, 0.6138], ["Ga", 0.8359, 0.1665, 0.6121], ["N", 0.167, 0.665, 0.5991], ["N", 0.3362, 0.0001, 0.5985], ["N", 0.167, 0.1681, 0.5991], ["N", 0.3364, 0.505, 0.5984], ["N", 0.5046, 0.8343, 0.5986], ["N", 0.5012, 0.3356, 0.5989], ["N", 0.6686, 0.6665, 0.6001], ["N", 0.836, 0.9996, 0.5989], ["N", 0.6706, 0.1699, 0.5984], ["N", 0.8323, 0.4991, 0.5992], ["N", 0.0025, 0.8312, 0.5981], ["N", 1.0, 0.3333, 0.5984], ["Ga", 0.1668, 0.666, 0.5564], ["Ga", 0.3336, 0.0001, 0.556], ["Ga", 0.1664, 0.167, 0.5564], ["Ga", 0.3342, 0.501, 0.5563], ["Ga", 0.5009, 0.8329, 0.5563], ["Ga", 0.5005, 0.3343, 0.5564], ["Ga", 0.6669, 0.6666, 0.5571], ["Ga", 0.8333, 0.9995, 0.5564], ["Ga", 0.6676, 0.1676, 0.5559], ["Ga", 0.8332, 0.5, 0.5566], ["Ga", 0.9999, 0.8327, 0.5559], ["Ga", 1.0, 0.3334, 0.5562], ["N", 0.0, 0.5, 0.5421], ["N", 0.1667, 0.8333, 0.5421], ["N", 0.0, 0.0, 0.5421], ["N", 0.1667, 0.3333, 0.5421], ["N", 0.3333, 0.6667, 0.5421], ["N", 0.3333, 0.1667, 0.5421], ["N", 0.5, 0.5, 0.5421], ["N", 0.6667, 0.8333, 0.5421], ["N", 0.5, 0.0, 0.5421], ["N", 0.6667, 0.3333, 0.5421], ["N", 0.8333, 0.6667, 0.5421], ["N", 0.8333, 0.1667, 0.5421], ["Ga", 0.0, 0.5, 0.4993], ["Ga", 0.1667, 0.8333, 0.4993], ["Ga", 0.0, 0.0, 0.4993], ["Ga", 0.1667, 0.3333, 0.4993], ["Ga", 0.3333, 0.6667, 0.4993], ["Ga", 0.3333, 0.1667, 0.4993], ["Ga", 0.5, 0.5, 0.4993], ["Ga", 0.6667, 0.8333, 0.4993], ["Ga", 0.5, 0.0, 0.4993], ["Ga", 0.6667, 0.3333, 0.4993], ["Ga", 0.8333, 0.6667, 0.4993], ["Ga", 0.8333, 0.1667, 0.4993], ["N", 0.1667, 0.6667, 0.4854], ["N", 0.3333, 1.0, 0.4854], ["N", 0.1667, 0.1667, 0.4854], ["N", 0.3333, 0.5, 0.4854], ["N", 0.5, 0.8333, 0.4854], ["N", 0.5, 0.3333, 0.4854], ["N", 0.6667, 0.6667, 0.4854], ["N", 0.8333, 1.0, 0.4854], ["N", 0.6667, 0.1667, 0.4854], ["N", 0.8333, 0.5, 0.4854], ["N", 0.0, 0.8333, 0.4854], ["N", 1.0, 0.3333, 0.4854], ["Ga", 0.1667, 0.6667, 0.4426], ["Ga", 0.3333, 1.0, 0.4426], ["Ga", 0.1667, 0.1667, 0.4426], ["Ga", 0.3333, 0.5, 0.4426], ["Ga", 0.5, 0.8333, 0.4426], ["Ga", 0.5, 0.3333, 0.4426], ["Ga", 0.6667, 0.6667, 0.4426], ["Ga", 0.8333, 1.0, 0.4426], ["Ga", 0.6667, 0.1667, 0.4426], ["Ga", 0.8333, 0.5, 0.4426], ["Ga", 0.0, 0.8333, 0.4426], ["Ga", 1.0, 0.3333, 0.4426], ["N", 0.0, 0.5, 0.4286], ["N", 0.1667, 0.8333, 0.4286], ["N", 0.0, 0.0, 0.4286], ["N", 0.1667, 0.3333, 0.4286], ["N", 0.3333, 0.6667, 0.4286], ["N", 0.3333, 0.1667, 0.4286], ["N", 0.5, 0.5, 0.4286], ["N", 0.6667, 0.8333, 0.4286], ["N", 0.5, 0.0, 0.4286], ["N", 0.6667, 0.3333, 0.4286], ["N", 0.8333, 0.6667, 0.4286], ["N", 0.8333, 0.1667, 0.4286], ["Ga", 0.0, 0.5, 0.3859], ["Ga", 0.1667, 0.8333, 0.3859], ["Ga", 0.0, 0.0, 0.3859], ["Ga", 0.1667, 0.3333, 0.3859], ["Ga", 0.3333, 0.6667, 0.3859], ["Ga", 0.3333, 0.1667, 0.3859], ["Ga", 0.5, 0.5, 0.3859], ["Ga", 0.6667, 0.8333, 0.3859], ["Ga", 0.5, 0.0, 0.3859], ["Ga", 0.6667, 0.3333, 0.3859], ["Ga", 0.8333, 0.6667, 0.3859], ["Ga", 0.8333, 0.1667, 0.3859], ["N", 0.1667, 0.6667, 0.3719], ["N", 0.3333, 1.0, 0.3719], ["N", 0.1667, 0.1667, 0.3719], ["N", 0.3333, 0.5, 0.3719], ["N", 0.5, 0.8333, 0.3719], ["N", 0.5, 0.3333, 0.3719], ["N", 0.6667, 0.6667, 0.3719], ["N", 0.8333, 1.0, 0.3719], ["N", 0.6667, 0.1667, 0.3719], ["N", 0.8333, 0.5, 0.3719], ["N", 0.0, 0.8333, 0.3719], ["N", 1.0, 0.3333, 0.3719], ["H", 0.3333, 1.0, 0.3496], ["H", 0.1667, 0.1667, 0.3496], ["H", 0.3333, 0.5, 0.3496], ["H", 0.5, 0.8333, 0.3496], ["H", 0.6667, 0.6667, 0.3496], ["H", 0.6667, 0.1667, 0.3496], ["H", 0.8333, 0.5, 0.3496], ["H", 0.0, 0.8333, 0.3496], ["H", 1.0, 0.3333, 0.3496], ["Ga", 0.0078, 0.498, 0.0029], ["Ga", 0.1733, 0.8311, 0.9985], ["Ga", 0.999, 0.994, 0.9989], ["Ga", 0.1634, 0.3256, 0.9995], ["Ga", 0.3367, 0.6683, 0.997], ["Ga", 0.3298, 0.1603, 0.0017], ["Ga", 0.5028, 0.4998, 0.0018], ["Ga", 0.6689, 0.8274, 0.9958], ["Ga", 0.5033, 0.0023, 0.9994], ["Ga", 0.6705, 0.333, 0.0014], ["Ga", 0.8357, 0.6647, 0.0032], ["Ga", 0.8354, 0.1665, 0.9994], ["N", 0.1745, 0.6671, 0.0144], ["N", 0.3367, 0.998, 0.0145], ["N", 0.1636, 0.1596, 0.0146], ["N", 0.3316, 0.4981, 0.0124], ["N", 0.5052, 0.8333, 0.0118], ["N", 0.5017, 0.3308, 0.0143], ["N", 0.6684, 0.6668, 0.0148], ["N", 0.8314, 0.9952, 0.0125], ["N", 0.6692, 0.1664, 0.014], ["N", 0.8366, 0.4973, 0.0152], ["N", 0.0061, 0.8325, 0.0137], ["N", 0.0002, 0.3278, 0.0153], ["Ga", 0.1689, 0.6677, 0.0566], ["Ga", 0.3338, 0.9993, 0.0566], ["Ga", 0.1657, 0.1655, 0.0567], ["Ga", 0.3321, 0.5002, 0.0558], ["Ga", 0.5012, 0.8331, 0.0552], ["Ga", 0.5003, 0.3329, 0.0569], ["Ga", 0.6668, 0.6679, 0.0569], ["Ga", 0.8326, 0.9987, 0.0555], ["Ga", 0.6671, 0.1662, 0.0566], ["Ga", 0.8336, 0.4993, 0.0574], ["Ga", 0.0022, 0.8345, 0.0564], ["Ga", 0.9998, 0.3318, 0.0571], ["N", 0.0, 0.5, 0.0707], ["N", 0.1667, 0.8333, 0.0707], ["N", 0.0, 0.0, 0.0707], ["N", 0.1667, 0.3333, 0.0707], ["N", 0.3333, 0.6667, 0.0707], ["N", 0.3333, 0.1667, 0.0707], ["N", 0.5, 0.5, 0.0707], ["N", 0.6667, 0.8333, 0.0707], ["N", 0.5, 0.0, 0.0707], ["N", 0.6667, 0.3333, 0.0707], ["N", 0.8333, 0.6667, 0.0707], ["N", 0.8333, 0.1667, 0.0707], ["Ga", 0.0, 0.5, 0.1134], ["Ga", 0.1667, 0.8333, 0.1134], ["Ga", 0.0, 0.0, 0.1134], ["Ga", 0.1667, 0.3333, 0.1134], ["Ga", 0.3333, 0.6667, 0.1134], ["Ga", 0.3333, 0.1667, 0.1134], ["Ga", 0.5, 0.5, 0.1134], ["Ga", 0.6667, 0.8333, 0.1134], ["Ga", 0.5, 0.0, 0.1134], ["Ga", 0.6667, 0.3333, 0.1134], ["Ga", 0.8333, 0.6667, 0.1134], ["Ga", 0.8333, 0.1667, 0.1134], ["N", 0.1667, 0.6667, 0.1274], ["N", 0.3333, 1.0, 0.1274], ["N", 0.1667, 0.1667, 0.1274], ["N", 0.3333, 0.5, 0.1274], ["N", 0.5, 0.8333, 0.1274], ["N", 0.5, 0.3333, 0.1274], ["N", 0.6667, 0.6667, 0.1274], ["N", 0.8333, 1.0, 0.1274], ["N", 0.6667, 0.1667, 0.1274], ["N", 0.8333, 0.5, 0.1274], ["N", 0.0, 0.8333, 0.1274], ["N", 1.0, 0.3333, 0.1274], ["Ga", 0.1667, 0.6667, 0.1702], ["Ga", 0.3333, 1.0, 0.1702], ["Ga", 0.1667, 0.1667, 0.1702], ["Ga", 0.3333, 0.5, 0.1702], ["Ga", 0.5, 0.8333, 0.1702], ["Ga", 0.5, 0.3333, 0.1702], ["Ga", 0.6667, 0.6667, 0.1702], ["Ga", 0.8333, 1.0, 0.1702], ["Ga", 0.6667, 0.1667, 0.1702], ["Ga", 0.8333, 0.5, 0.1702], ["Ga", 0.0, 0.8333, 0.1702], ["Ga", 1.0, 0.3333, 0.1702], ["N", 0.0, 0.5, 0.1842], ["N", 0.1667, 0.8333, 0.1842], ["N", 0.0, 0.0, 0.1842], ["N", 0.1667, 0.3333, 0.1842], ["N", 0.3333, 0.6667, 0.1842], ["N", 0.3333, 0.1667, 0.1842], ["N", 0.5, 0.5, 0.1842], ["N", 0.6667, 0.8333, 0.1842], ["N", 0.5, 0.0, 0.1842], ["N", 0.6667, 0.3333, 0.1842], ["N", 0.8333, 0.6667, 0.1842], ["N", 0.8333, 0.1667, 0.1842], ["Ga", 0.0, 0.5, 0.2269], ["Ga", 0.1667, 0.8333, 0.2269], ["Ga", 0.0, 0.0, 0.2269], ["Ga", 0.1667, 0.3333, 0.2269], ["Ga", 0.3333, 0.6667, 0.2269], ["Ga", 0.3333, 0.1667, 0.2269], ["Ga", 0.5, 0.5, 0.2269], ["Ga", 0.6667, 0.8333, 0.2269], ["Ga", 0.5, 0.0, 0.2269], ["Ga", 0.6667, 0.3333, 0.2269], ["Ga", 0.8333, 0.6667, 0.2269], ["Ga", 0.8333, 0.1667, 0.2269], ["N", 0.1667, 0.6667, 0.2409], ["N", 0.3333, 1.0, 0.2409], ["N", 0.1667, 0.1667, 0.2409], ["N", 0.3333, 0.5, 0.2409], ["N", 0.5, 0.8333, 0.2409], ["N", 0.5, 0.3333, 0.2409], ["N", 0.6667, 0.6667, 0.2409], ["N", 0.8333, 1.0, 0.2409], ["N", 0.6667, 0.1667, 0.2409], ["N", 0.8333, 0.5, 0.2409], ["N", 0.0, 0.8333, 0.2409], ["N", 1.0, 0.3333, 0.2409], ["H", 0.3333, 1.0, 0.2632], ["H", 0.1667, 0.1667, 0.2632], ["H", 0.3333, 0.5, 0.2632], ["H", 0.5, 0.8333, 0.2632], ["H", 0.6667, 0.6667, 0.2632], ["H", 0.6667, 0.1667, 0.2632], ["H", 0.8333, 0.5, 0.2632], ["H", 0.0, 0.8333, 0.2632], ["H", 1.0, 0.3333, 0.2632], ["O", 0.4331, 0.8032, 0.7069], ["O", 0.9408, 0.9368, 0.9007], ["Zr", 0.4487, 0.3235, 0.6795], ["O", 0.4159, 0.0259, 0.8436], ["Zr", 0.8291, 0.7846, 0.9312], ["O", 0.8379, 0.3338, 0.6978], ["O", 0.0889, 0.2601, 0.8996], ["Sn", 0.5881, 0.545, 0.7316], ["O", 0.7147, 0.0263, 0.7036], ["O", 0.1689, 0.047, 0.7553], ["Zr", 0.4757, 0.6123, 0.9289], ["O", 0.2114, 0.5289, 0.7021], ["O", 0.6946, 0.4958, 0.7602], ["O", 0.1732, 0.3822, 0.6507], ["Zr", 0.983, 0.1382, 0.9356], ["O", 0.9405, 0.9673, 0.8125], ["O", 0.3038, 0.2554, 0.8009], ["O", 0.6002, 0.7203, 0.7182], ["O", 0.1197, 0.2745, 0.9617], ["Sn", 0.7411, 0.9179, 0.8024], ["Sn", 0.1112, 0.1316, 0.7235], ["O", 0.5013, 0.2121, 0.7667], ["O", 0.118, 0.3825, 0.8505], ["O", 0.8704, 0.0743, 0.8549], ["Zr", 0.5054, 0.0676, 0.8006], ["O", 0.5465, 0.9342, 0.9103], ["Sn", 0.2532, 0.8405, 0.8572], ["O", 0.6692, 0.7854, 0.9554], ["O", 0.3123, 0.1893, 0.713], ["Zr", 0.0503, 0.3805, 0.6814], ["O", 0.1248, 0.9273, 0.8425], ["O", 0.4117, 0.4049, 0.9128], ["O", 0.4514, 0.8053, 0.8573], ["O", 0.8898, 0.3927, 0.8491], ["Zr", 0.3579, 0.0514, 0.739], ["O", 0.0192, 0.4956, 0.9635], ["Zr", 0.6419, 0.9649, 0.8685], ["O", 0.8161, 0.1007, 0.9074], ["O", 0.9792, 0.4855, 0.6533], ["Zr", 0.2793, 0.3887, 0.8779], ["O", 0.3033, 0.9681, 0.7872], ["O", 0.6884, 0.8451, 0.6544], ["O", 0.5778, 0.2601, 0.8211], ["Zr", 0.6712, 0.1417, 0.9262], ["O", 0.266, 0.875, 0.8992], ["Sn", 0.9394, 0.9213, 0.8569], ["O", 0.859, 0.706, 0.8572], ["Zr", 0.403, 0.6163, 0.6863], ["O", 0.4429, 0.5355, 0.8443], ["Zr", 0.8723, 0.5345, 0.875], ["O", 0.9643, 0.9383, 0.7078], ["Sn", 0.411, 0.6805, 0.8222], ["O", 0.8911, 0.6417, 0.9127], ["O", 0.9929, 0.9644, 0.652], ["O", 0.4524, 0.4776, 0.7661], ["Zr", 0.85, 0.991, 0.6763], ["O", 0.5248, 0.0171, 0.6514], ["O", 0.3536, 0.2578, 0.865], ["Sn", 0.251, 0.371, 0.7769], ["O", 0.5078, 0.4955, 0.9617], ["O", 0.5118, 0.0227, 0.9588], ["Zr", 0.0339, 0.8267, 0.683], ["O", 0.6796, 0.3439, 0.9588], ["O", 0.019, 0.1893, 0.694], ["O", 0.6448, 0.4527, 0.7007], ["O", 0.5502, 0.7555, 0.7909], ["O", 0.6779, 0.554, 0.8142], ["Zr", 0.3593, 0.8893, 0.6779], ["Sn", 0.3557, 0.8577, 0.9348], ["O", 0.6508, 0.6837, 0.9013], ["O", 0.3421, 0.1763, 0.6517], ["O", 0.4091, 0.4533, 0.7075], ["O", 0.1985, 0.831, 0.9596], ["O", 0.492, 0.0965, 0.7019], ["O", 0.7046, 0.8201, 0.8452], ["O", 0.0754, 0.6438, 0.8606], ["Sn", 0.8257, 0.4969, 0.6787], ["O", 0.3361, 0.5725, 0.898], ["Sn", 0.8449, 0.5974, 0.7889], ["O", 0.8542, 0.3787, 0.908], ["Sn", 0.6765, 0.1622, 0.6794], ["O", 0.1825, 0.8394, 0.6526], ["O", 0.3287, 0.1688, 0.9619], ["Zr", 0.5183, 0.3633, 0.7932], ["O", 0.3546, 0.7131, 0.6531], ["O", 0.8367, 0.6511, 0.9634], ["O", 0.6782, 0.1597, 0.8742], ["O", 0.833, 0.1562, 0.6531], ["Sn", 0.6022, 0.8956, 0.7362], ["Sn", 0.6461, 0.6155, 0.8568], ["O", 0.6469, 0.0182, 0.8191], ["O", 0.9477, 0.5009, 0.7946], ["Zr", 0.5094, 0.2222, 0.8656], ["Zr", 0.4774, 0.3117, 0.9405], ["O", 0.655, 0.4426, 0.8702], ["O", 0.989, 0.7839, 0.7814], ["O", 0.8615, 0.6674, 0.6538], ["O", 0.6581, 0.3248, 0.6548], ["O", 0.2243, 0.9002, 0.7082], ["O", 0.2515, 0.7251, 0.8212], ["O", 0.823, 0.1601, 0.9589], ["O", 0.0996, 0.2684, 0.7506], ["O", 0.527, 0.2048, 0.9108], ["Zr", 0.0774, 0.5178, 0.8263], ["Zr", 0.9243, 0.2564, 0.8742], ["O", 0.5071, 0.9812, 0.7581], ["O", 0.4758, 0.495, 0.6543], ["O", 0.2413, 0.5152, 0.7997], ["O", 0.9515, 0.6526, 0.7049], ["Zr", 0.1238, 0.9668, 0.7961], ["Sn", 0.8726, 0.5042, 0.9435], ["O", 0.7738, 0.9573, 0.7606], ["O", 0.9602, 0.9643, 0.9583], ["O", 0.3729, 0.6964, 0.9556]]}, "structure_after_r2scan": {"lattice_angstrom": [[9.567, 5.524, 0.0], [-9.567, 5.524, 0.0], [0.0, 0.0, 45.786]], "sites_fractional": [["Ga", 0.9962, 0.4996, 0.6129], ["Ga", 0.1663, 0.8333, 0.6117], ["Ga", 0.0009, 0.9982, 0.6123], ["Ga", 0.1672, 0.339, 0.6125], ["Ga", 0.3333, 0.6711, 0.6131], ["Ga", 0.3317, 0.1669, 0.6121], ["Ga", 0.4961, 0.5019, 0.614], ["Ga", 0.6669, 0.834, 0.6141], ["Ga", 0.5035, 0.0027, 0.6107], ["Ga", 0.6628, 0.3336, 0.6126], ["Ga", 0.8339, 0.6689, 0.6136], ["Ga", 0.8337, 0.1676, 0.6119], ["N", 0.1644, 0.6655, 0.5991], ["N", 0.3341, 0.0004, 0.5984], ["N", 0.165, 0.1691, 0.5992], ["N", 0.3341, 0.5057, 0.5986], ["N", 0.5022, 0.8351, 0.5986], ["N", 0.4989, 0.3363, 0.5989], ["N", 0.666, 0.6669, 0.6], ["N", 0.834, 0.0008, 0.5989], ["N", 0.6686, 0.1709, 0.5985], ["N", 0.8297, 0.5001, 0.5991], ["N", 0.0004, 0.8324, 0.5982], ["N", 0.9977, 0.3344, 0.5984], ["Ga", 0.1665, 0.6661, 0.5563], ["Ga", 0.3333, 0.0001, 0.5559], ["Ga", 0.1662, 0.1672, 0.5564], ["Ga", 0.3339, 0.5011, 0.5563], ["Ga", 0.5006, 0.833, 0.5562], ["Ga", 0.5001, 0.3344, 0.5563], ["Ga", 0.6665, 0.6666, 0.5569], ["Ga", 0.8332, 0.9998, 0.5563], ["Ga", 0.6674, 0.1678, 0.5558], ["Ga", 0.8329, 0.5002, 0.5564], ["Ga", 0.9998, 0.8329, 0.5559], ["Ga", 0.9998, 0.3336, 0.5561], ["N", 0.0, 0.5, 0.5421], ["N", 0.1667, 0.8333, 0.5421], ["N", 0.0, 0.0, 0.5421], ["N", 0.1667, 0.3333, 0.5421], ["N", 0.3333, 0.6667, 0.5421], ["N", 0.3333, 0.1667, 0.5421], ["N", 0.5, 0.5, 0.5421], ["N", 0.6667, 0.8333, 0.5421], ["N", 0.5, 0.0, 0.5421], ["N", 0.6667, 0.3333, 0.5421], ["N", 0.8333, 0.6667, 0.5421], ["N", 0.8333, 0.1667, 0.5421], ["Ga", 0.0, 0.5, 0.4993], ["Ga", 0.1667, 0.8333, 0.4993], ["Ga", 0.0, 0.0, 0.4993], ["Ga", 0.1667, 0.3333, 0.4993], ["Ga", 0.3333, 0.6667, 0.4993], ["Ga", 0.3333, 0.1667, 0.4993], ["Ga", 0.5, 0.5, 0.4993], ["Ga", 0.6667, 0.8333, 0.4993], ["Ga", 0.5, 0.0, 0.4993], ["Ga", 0.6667, 0.3333, 0.4993], ["Ga", 0.8333, 0.6667, 0.4993], ["Ga", 0.8333, 0.1667, 0.4993], ["N", 0.1667, 0.6667, 0.4854], ["N", 0.3333, 1.0, 0.4854], ["N", 0.1667, 0.1667, 0.4854], ["N", 0.3333, 0.5, 0.4854], ["N", 0.5, 0.8333, 0.4854], ["N", 0.5, 0.3333, 0.4854], ["N", 0.6667, 0.6667, 0.4854], ["N", 0.8333, 1.0, 0.4854], ["N", 0.6667, 0.1667, 0.4854], ["N", 0.8333, 0.5, 0.4854], ["N", 0.0, 0.8333, 0.4854], ["N", 1.0, 0.3333, 0.4854], ["Ga", 0.1667, 0.6667, 0.4426], ["Ga", 0.3333, 1.0, 0.4426], ["Ga", 0.1667, 0.1667, 0.4426], ["Ga", 0.3333, 0.5, 0.4426], ["Ga", 0.5, 0.8333, 0.4426], ["Ga", 0.5, 0.3333, 0.4426], ["Ga", 0.6667, 0.6667, 0.4426], ["Ga", 0.8333, 1.0, 0.4426], ["Ga", 0.6667, 0.1667, 0.4426], ["Ga", 0.8333, 0.5, 0.4426], ["Ga", 0.0, 0.8333, 0.4426], ["Ga", 1.0, 0.3333, 0.4426], ["N", 0.0, 0.5, 0.4286], ["N", 0.1667, 0.8333, 0.4286], ["N", 0.0, 0.0, 0.4286], ["N", 0.1667, 0.3333, 0.4286], ["N", 0.3333, 0.6667, 0.4286], ["N", 0.3333, 0.1667, 0.4286], ["N", 0.5, 0.5, 0.4286], ["N", 0.6667, 0.8333, 0.4286], ["N", 0.5, 0.0, 0.4286], ["N", 0.6667, 0.3333, 0.4286], ["N", 0.8333, 0.6667, 0.4286], ["N", 0.8333, 0.1667, 0.4286], ["Ga", 0.0, 0.5, 0.3859], ["Ga", 0.1667, 0.8333, 0.3859], ["Ga", 0.0, 0.0, 0.3859], ["Ga", 0.1667, 0.3333, 0.3859], ["Ga", 0.3333, 0.6667, 0.3859], ["Ga", 0.3333, 0.1667, 0.3859], ["Ga", 0.5, 0.5, 0.3859], ["Ga", 0.6667, 0.8333, 0.3859], ["Ga", 0.5, 0.0, 0.3859], ["Ga", 0.6667, 0.3333, 0.3859], ["Ga", 0.8333, 0.6667, 0.3859], ["Ga", 0.8333, 0.1667, 0.3859], ["N", 0.1667, 0.6667, 0.3719], ["N", 0.3333, 1.0, 0.3719], ["N", 0.1667, 0.1667, 0.3719], ["N", 0.3333, 0.5, 0.3719], ["N", 0.5, 0.8333, 0.3719], ["N", 0.5, 0.3333, 0.3719], ["N", 0.6667, 0.6667, 0.3719], ["N", 0.8333, 1.0, 0.3719], ["N", 0.6667, 0.1667, 0.3719], ["N", 0.8333, 0.5, 0.3719], ["N", 0.0, 0.8333, 0.3719], ["N", 1.0, 0.3333, 0.3719], ["H", 0.3333, 1.0, 0.3496], ["H", 0.1667, 0.1667, 0.3496], ["H", 0.3333, 0.5, 0.3496], ["H", 0.5, 0.8333, 0.3496], ["H", 0.6667, 0.6667, 0.3496], ["H", 0.6667, 0.1667, 0.3496], ["H", 0.8333, 0.5, 0.3496], ["H", 0.0, 0.8333, 0.3496], ["H", 1.0, 0.3333, 0.3496], ["Ga", 0.0061, 0.4994, 0.0024], ["Ga", 0.1712, 0.8322, 0.9987], ["Ga", 0.9971, 0.995, 0.999], ["Ga", 0.1611, 0.3264, 0.9995], ["Ga", 0.3351, 0.6694, 0.9975], ["Ga", 0.3281, 0.1612, 0.0018], ["Ga", 0.5011, 0.501, 0.002], ["Ga", 0.667, 0.8286, 0.9963], ["Ga", 0.5015, 0.0031, 0.9997], ["Ga", 0.6682, 0.3337, 0.0014], ["Ga", 0.8338, 0.6657, 0.0034], ["Ga", 0.8328, 0.1674, 0.9998], ["N", 0.1724, 0.6678, 0.0143], ["N", 0.3349, 0.9988, 0.0145], ["N", 0.1619, 0.1608, 0.0145], ["N", 0.3298, 0.499, 0.0124], ["N", 0.5037, 0.8346, 0.012], ["N", 0.4999, 0.3318, 0.0143], ["N", 0.6669, 0.6679, 0.0149], ["N", 0.8301, 0.9967, 0.0126], ["N", 0.6671, 0.1675, 0.0141], ["N", 0.835, 0.498, 0.015], ["N", 0.0044, 0.8336, 0.0137], ["N", 0.9986, 0.3296, 0.0151], ["Ga", 0.1684, 0.6677, 0.0566], ["Ga", 0.3335, 0.9994, 0.0567], ["Ga", 0.1654, 0.1657, 0.0567], ["Ga", 0.3317, 0.5002, 0.0559], ["Ga", 0.501, 0.8333, 0.0555], ["Ga", 0.5, 0.333, 0.057], ["Ga", 0.6666, 0.6679, 0.0571], ["Ga", 0.8324, 0.9989, 0.0557], ["Ga", 0.6667, 0.1664, 0.0567], ["Ga", 0.8336, 0.4994, 0.0574], ["Ga", 0.002, 0.8347, 0.0565], ["Ga", 0.9997, 0.3323, 0.057], ["N", 0.0, 0.5, 0.0707], ["N", 0.1667, 0.8333, 0.0707], ["N", 0.0, 0.0, 0.0707], ["N", 0.1667, 0.3333, 0.0707], ["N", 0.3333, 0.6667, 0.0707], ["N", 0.3333, 0.1667, 0.0707], ["N", 0.5, 0.5, 0.0707], ["N", 0.6667, 0.8333, 0.0707], ["N", 0.5, 0.0, 0.0707], ["N", 0.6667, 0.3333, 0.0707], ["N", 0.8333, 0.6667, 0.0707], ["N", 0.8333, 0.1667, 0.0707], ["Ga", 0.0, 0.5, 0.1134], ["Ga", 0.1667, 0.8333, 0.1134], ["Ga", 0.0, 0.0, 0.1134], ["Ga", 0.1667, 0.3333, 0.1134], ["Ga", 0.3333, 0.6667, 0.1134], ["Ga", 0.3333, 0.1667, 0.1134], ["Ga", 0.5, 0.5, 0.1134], ["Ga", 0.6667, 0.8333, 0.1134], ["Ga", 0.5, 0.0, 0.1134], ["Ga", 0.6667, 0.3333, 0.1134], ["Ga", 0.8333, 0.6667, 0.1134], ["Ga", 0.8333, 0.1667, 0.1134], ["N", 0.1667, 0.6667, 0.1274], ["N", 0.3333, 1.0, 0.1274], ["N", 0.1667, 0.1667, 0.1274], ["N", 0.3333, 0.5, 0.1274], ["N", 0.5, 0.8333, 0.1274], ["N", 0.5, 0.3333, 0.1274], ["N", 0.6667, 0.6667, 0.1274], ["N", 0.8333, 1.0, 0.1274], ["N", 0.6667, 0.1667, 0.1274], ["N", 0.8333, 0.5, 0.1274], ["N", 0.0, 0.8333, 0.1274], ["N", 1.0, 0.3333, 0.1274], ["Ga", 0.1667, 0.6667, 0.1702], ["Ga", 0.3333, 1.0, 0.1702], ["Ga", 0.1667, 0.1667, 0.1702], ["Ga", 0.3333, 0.5, 0.1702], ["Ga", 0.5, 0.8333, 0.1702], ["Ga", 0.5, 0.3333, 0.1702], ["Ga", 0.6667, 0.6667, 0.1702], ["Ga", 0.8333, 1.0, 0.1702], ["Ga", 0.6667, 0.1667, 0.1702], ["Ga", 0.8333, 0.5, 0.1702], ["Ga", 0.0, 0.8333, 0.1702], ["Ga", 1.0, 0.3333, 0.1702], ["N", 0.0, 0.5, 0.1842], ["N", 0.1667, 0.8333, 0.1842], ["N", 0.0, 0.0, 0.1842], ["N", 0.1667, 0.3333, 0.1842], ["N", 0.3333, 0.6667, 0.1842], ["N", 0.3333, 0.1667, 0.1842], ["N", 0.5, 0.5, 0.1842], ["N", 0.6667, 0.8333, 0.1842], ["N", 0.5, 0.0, 0.1842], ["N", 0.6667, 0.3333, 0.1842], ["N", 0.8333, 0.6667, 0.1842], ["N", 0.8333, 0.1667, 0.1842], ["Ga", 0.0, 0.5, 0.2269], ["Ga", 0.1667, 0.8333, 0.2269], ["Ga", 0.0, 0.0, 0.2269], ["Ga", 0.1667, 0.3333, 0.2269], ["Ga", 0.3333, 0.6667, 0.2269], ["Ga", 0.3333, 0.1667, 0.2269], ["Ga", 0.5, 0.5, 0.2269], ["Ga", 0.6667, 0.8333, 0.2269], ["Ga", 0.5, 0.0, 0.2269], ["Ga", 0.6667, 0.3333, 0.2269], ["Ga", 0.8333, 0.6667, 0.2269], ["Ga", 0.8333, 0.1667, 0.2269], ["N", 0.1667, 0.6667, 0.2409], ["N", 0.3333, 1.0, 0.2409], ["N", 0.1667, 0.1667, 0.2409], ["N", 0.3333, 0.5, 0.2409], ["N", 0.5, 0.8333, 0.2409], ["N", 0.5, 0.3333, 0.2409], ["N", 0.6667, 0.6667, 0.2409], ["N", 0.8333, 1.0, 0.2409], ["N", 0.6667, 0.1667, 0.2409], ["N", 0.8333, 0.5, 0.2409], ["N", 0.0, 0.8333, 0.2409], ["N", 1.0, 0.3333, 0.2409], ["H", 0.3333, 1.0, 0.2632], ["H", 0.1667, 0.1667, 0.2632], ["H", 0.3333, 0.5, 0.2632], ["H", 0.5, 0.8333, 0.2632], ["H", 0.6667, 0.6667, 0.2632], ["H", 0.6667, 0.1667, 0.2632], ["H", 0.8333, 0.5, 0.2632], ["H", 0.0, 0.8333, 0.2632], ["H", 1.0, 0.3333, 0.2632], ["O", 0.4213, 0.8011, 0.7068], ["O", 0.9315, 0.9365, 0.9004], ["Zr", 0.4419, 0.3219, 0.6792], ["O", 0.4022, 0.0261, 0.8436], ["Zr", 0.8244, 0.7871, 0.9317], ["O", 0.8283, 0.3339, 0.6977], ["O", 0.0797, 0.2624, 0.9001], ["Sn", 0.5739, 0.541, 0.7319], ["O", 0.7036, 0.0249, 0.7033], ["O", 0.1591, 0.0457, 0.7551], ["Zr", 0.47, 0.6138, 0.9296], ["O", 0.1996, 0.5276, 0.7017], ["O", 0.6832, 0.5, 0.7612], ["O", 0.1643, 0.3793, 0.6508], ["Zr", 0.9756, 0.1406, 0.9362], ["O", 0.9275, 0.965, 0.8124], ["O", 0.2907, 0.2501, 0.8013], ["O", 0.5862, 0.717, 0.7191], ["O", 0.1162, 0.2768, 0.9616], ["Sn", 0.7288, 0.917, 0.8026], ["Sn", 0.1022, 0.1315, 0.7236], ["O", 0.4897, 0.2119, 0.7669], ["O", 0.1103, 0.3861, 0.8512], ["O", 0.8631, 0.0765, 0.855], ["Zr", 0.494, 0.0672, 0.8006], ["O", 0.5389, 0.9344, 0.9108], ["Sn", 0.2422, 0.8414, 0.8576], ["O", 0.6653, 0.7878, 0.9557], ["O", 0.302, 0.1875, 0.7126], ["Zr", 0.0395, 0.3789, 0.6809], ["O", 0.1142, 0.9294, 0.8428], ["O", 0.4065, 0.4084, 0.913], ["O", 0.4423, 0.8072, 0.8577], ["O", 0.8806, 0.3929, 0.8494], ["Zr", 0.3474, 0.0501, 0.7389], ["O", 0.0144, 0.4986, 0.9628], ["Zr", 0.6331, 0.9648, 0.8692], ["O", 0.8073, 0.1018, 0.9077], ["O", 0.9699, 0.4847, 0.653], ["Zr", 0.2699, 0.391, 0.8791], ["O", 0.2919, 0.9669, 0.7874], ["O", 0.6844, 0.8463, 0.6539], ["O", 0.5652, 0.2591, 0.8214], ["Zr", 0.6638, 0.1432, 0.9268], ["O", 0.2572, 0.8716, 0.8996], ["Sn", 0.9277, 0.9201, 0.8568], ["O", 0.8482, 0.7052, 0.8566], ["Zr", 0.3908, 0.613, 0.6866], ["O", 0.4323, 0.5373, 0.8454], ["Zr", 0.861, 0.5337, 0.875], ["O", 0.9549, 0.9381, 0.7077], ["Sn", 0.4003, 0.6803, 0.823], ["O", 0.8814, 0.6409, 0.9125], ["O", 0.9871, 0.967, 0.6521], ["O", 0.4359, 0.4712, 0.7661], ["Zr", 0.8423, 0.9919, 0.6761], ["O", 0.519, 0.0177, 0.6514], ["O", 0.3436, 0.2588, 0.8656], ["Sn", 0.2365, 0.3664, 0.7781], ["O", 0.5035, 0.4963, 0.9619], ["O", 0.506, 0.0239, 0.9591], ["Zr", 0.0265, 0.8272, 0.6829], ["O", 0.6736, 0.3432, 0.9587], ["O", 0.0089, 0.1896, 0.6948], ["O", 0.6374, 0.454, 0.7013], ["O", 0.5404, 0.751, 0.792], ["O", 0.6639, 0.554, 0.8149], ["Zr", 0.3519, 0.8901, 0.6774], ["Sn", 0.3497, 0.8576, 0.9352], ["O", 0.6437, 0.6857, 0.9017], ["O", 0.3363, 0.1744, 0.6515], ["O", 0.3983, 0.45, 0.7073], ["O", 0.1924, 0.8305, 0.9596], ["O", 0.4831, 0.0977, 0.7014], ["O", 0.6958, 0.8211, 0.846], ["O", 0.0641, 0.6459, 0.8603], ["Sn", 0.8168, 0.4975, 0.6787], ["O", 0.328, 0.575, 0.8993], ["Sn", 0.8331, 0.6015, 0.7902], ["O", 0.8443, 0.3792, 0.9081], ["Sn", 0.6683, 0.1628, 0.6794], ["O", 0.1759, 0.8393, 0.6525], ["O", 0.325, 0.1699, 0.962], ["Zr", 0.5073, 0.3626, 0.7936], ["O", 0.349, 0.7127, 0.653], ["O", 0.8311, 0.6518, 0.9635], ["O", 0.6681, 0.1585, 0.874], ["O", 0.8276, 0.1591, 0.6533], ["Sn", 0.5894, 0.8949, 0.7358], ["Sn", 0.6351, 0.6158, 0.8578], ["O", 0.6351, 0.0173, 0.8189], ["O", 0.935, 0.5043, 0.7955], ["Zr", 0.4977, 0.2215, 0.866], ["Zr", 0.4713, 0.3131, 0.9406], ["O", 0.6442, 0.4426, 0.8706], ["O", 0.9797, 0.7856, 0.7816], ["O", 0.8543, 0.6683, 0.6538], ["O", 0.6501, 0.326, 0.6548], ["O", 0.2171, 0.9009, 0.7078], ["O", 0.2416, 0.7251, 0.8216], ["O", 0.8174, 0.162, 0.9593], ["O", 0.0867, 0.2635, 0.7516], ["O", 0.5176, 0.2031, 0.9109], ["Zr", 0.0674, 0.5189, 0.8265], ["Zr", 0.9156, 0.2575, 0.8746], ["O", 0.4937, 0.9799, 0.7577], ["O", 0.4688, 0.492, 0.6541], ["O", 0.2308, 0.5141, 0.8002], ["O", 0.9454, 0.6529, 0.7046], ["Zr", 0.1155, 0.9698, 0.7965], ["Sn", 0.8657, 0.5051, 0.9435], ["O", 0.7586, 0.9567, 0.7607], ["O", 0.9561, 0.9667, 0.9582], ["O", 0.3679, 0.6972, 0.9561]]}, "definitions": "The barrier for holes is the channel's valence edge less the insulator's, and that for electrons is the insulator's conduction edge less the channel's. By our own rule, the glass's valence edge passes over one filled level for every 20 anions, which in oxides usually puts it 0.2 to 0.7 eV under the highest, and with nitrogen can put it further. Its conduction edge passes over up to as many empty levels that are spread over fewer than ten atoms.", "run_times": ["r²SCAN and HSE06 on the channel's crystal (4 atoms): 11 s on 16 vCPUs (Intel Xeon).", "melt, quench and vibrations of the glass with PET-MAD, 6 runs (105 atoms): 2,635 to 2,782 s each on 4 vCPUs (AMD EPYC).", "r²SCAN relaxation of the glass in the DFT code, 6 runs (105 atoms): 156 to 496 s each on 16 vCPUs (AMD EPYC, Intel Xeon).", "levels of the glass in the DFT code, once with HSE06 and twice with dielectric-dependent PBE0, 6 runs (105 atoms): 268 to 823 s each on 16 vCPUs (AMD EPYC, Intel Xeon).", "melt and quench of the insulator on the channel with PET-MAD, 10 runs (282 atoms): 1,412 to 3,982 s each on 16 vCPUs (AMD EPYC).", "r²SCAN relaxation of the stack in the DFT code, 10 runs (372 atoms): 296 to 666 s each on 16 vCPUs (AMD EPYC, Intel Xeon)."]}